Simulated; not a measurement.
{"formula": "PbFeO(BO3)", "space_group": "Pnma", "property": "relaxed structure and ground state", "method": {"name": "r²SCANh", "program": "dft", "in_general": "The crystal is relaxed with density functional theory in a plane-wave PAW code, using r²SCANh, a hybrid of r²SCAN with a tenth of exact exchange, with spin. DFT starts from a learned potential's guess (PET-MAD or PET-OMat) where that lies near the starting structure, and from the starting structure too where the guess goes far. A few collinear magnetic orders are tried wherever a moment survives, and the relaxation keeps the starting symmetry unless such an order lowers it. All this is at 0 K, for perfectly ordered crystals, without zero-point energy, spin–orbit coupling, a Hubbard U or long-range dispersion forces. Here r²SCAN relaxes each crystal first and searches its magnetic orders. r²SCANh then relaxes it again on a coarser k-mesh, and its energy is corrected to the usual mesh by the change that r²SCAN shows between the two. That leaves an error of about 2 meV per atom in an insulator, and up to 20 in a metal. Where both functionals give a crystal no moments and a gap of over 0.15 eV, and r²SCAN shows that the coarser mesh displaces its structure, that is corrected in the same way.", "caveats": ["Spin–orbit coupling, which is left out, may narrow this gap. In our tests on 186 insulators with lead, pooled over methods from PBE and r²SCAN to hybrids and G₀W₀, it took 0.3 eV off the gap in the median, and up to 1.4."]}, "values": {"volume_Å3_per_atom": 12.57, "density_g_per_cm3": 6.38, "formation_energy_eV_per_atom": -1.977, "band_gap_eV": 3.03, "least_direct_gap_eV": 3.05, "magnetic_order": "antiferromagnetic", "net_spin_moment_μB_per_formula_unit": 0.0, "largest_atomic_spin_moment_μB": 3.94}, "structure": {"cell": {"a": 7.103, "b": 5.972, "c": 8.297}, "sites": [["Pb", "4c", 0.0702, 0.25, 0.3573], ["Fe", "4a", 0, 0, 0], ["B", "4c", 0.2793, 0.25, 0.7667], ["O", "4c", 0.1797, 0.25, 0.9087], ["O", "4c", 0.3982, 0.25, 0.383], ["O", "8d", 0.1686, 0.5505, 0.196]], "relaxed_in": "r²SCANh", "starting_structure": "a measured one from the Crystallography Open Database", "before_relaxation": {"space_group": "Pnma", "cell": {"a": 7.009, "b": 5.941, "c": 8.334}, "sites": [["Pb", "4c", 0.0562, 0.25, 0.357], ["Fe", "4a", 0, 0, 0], ["B", "4c", 0.28, 0.25, 0.7657], ["O", "4c", 0.182, 0.25, 0.9106], ["O", "4c", 0.3929, 0.25, 0.3845], ["O", "8d", 0.1697, 0.5494, 0.195]]}}, "measured": ["Measured at an unlisted temperature: a = 7.009 Å, b = 5.941 Å and c = 8.334 Å (Park et al., Chemistry of Materials, 2003; COD 4000265). The relaxed volume is 1.4% larger. In the measured cell, the relaxed fractional coordinates put every atom within 0.10 Å of its measured place."], "notes_on_the_results": {"notes": ["Relaxed PbFeO(BO₃): space group Pnma, 28 atoms in the primitive cell, 12.57 Å³ per atom, 6.38 g/cm³", "Neighbours: Pb has 4 O (2 at 2.34 and 2 at 2.35 Å) [PbO₄, all to one side, with angles of 71, 76, 100 and 127°]. Fe has 6 O (2 at 1.92, 2 at 2.04 and 2 at 2.11 Å) [FeO₆ octahedron, angles 82 to 98°]. B has 3 O (1 at 1.37 and 2 at 1.38 Å). O1 has 1 B at 1.37 Å and 2 Fe at 2.11 Å. O2 has 2 Fe at 1.92 Å (102° apart) and 2 Pb at 2.34 Å. O3 has 1 B at 1.38 Å, 1 Fe at 2.04 Å (B–O–Fe 129°) and 1 Pb at 2.35 Å. The shortest Fe–Fe distance is 2.99 Å, Pb–Fe 3.36 Å and Pb–Pb 3.94 Å.", "Formation energy: −1.977 eV per atom, from fcc Pb (space group Fm-3m), ferromagnetic bcc Fe (space group Im-3m), α-rhombohedral B (space group R-3m) and O₂ molecules.", "Magnetism: antiferromagnetic, with no net moment. Spins are opposed in all of the Fe–Fe pairs at 2.99 Å. The spins form alternating (010) layers, 3.0 Å apart. The moments within atomic spheres, whose radii are about 0.4 of each atom's shortest bond and so grow with it, are Fe ±3.94, O3 ±0.06 μB. r²SCAN searched the magnetic orders from 15 collinear starts, and its best with opposed spins was then relaxed in r²SCANh, as were parallel spins. In r²SCANh it lies 40 meV per Fe below them. In r²SCAN itself, the best order with opposed spins lies 76 meV per Fe below parallel spins.", "r²SCAN had relaxed the crystal to 12.64 Å³ per atom.", "Band gap (r²SCANh): 3.03 eV, indirect, from the zone-boundary point k = (0.5, 0.5, 0.5) to the zone-boundary point k = (0, 0.5, 0). The least direct gap is 3.05 eV, at the zone-boundary point k = (0, 0.5, 0). Spin–orbit coupling, which is left out, may narrow this gap. In our tests on 186 insulators with lead, pooled over methods from PBE and r²SCAN to hybrids and G₀W₀, it took 0.3 eV off the gap in the median, and up to 1.4. On this structure r²SCAN's gap is 1.59 eV, and its least direct gap is 1.60 eV. Here k is in the reciprocal axes of the conventional cell."]}, "run_times": {"this_calculation": ["The learned potential PET-OMat, first guess at the structure, which DFT may not use (28 atoms): 12 s on 4 vCPUs (Intel Xeon).", "r²SCAN single point, 10 runs (28 atoms): from 9 s (24 k-points, light settings) to 24 s (16 k-points, spin-polarised) on 4 vCPUs (AMD EPYC), summing to 3.0 min.", "r²SCAN single point, 14 runs (spin-polarised): from 6 s (28 atoms, 24 k-points, light settings) to 36 s (56 atoms, 12 k-points, light settings) on 16 vCPUs (AMD EPYC), summing to 3.5 min.", "r²SCAN relaxation, 2 runs (28 atoms, 36 k-points, spin-polarised, 7 steps): 13 to 14 s each on 16 vCPUs (AMD EPYC).", "r²SCANh single point, 2 runs (28 atoms, 16 k-points, spin-polarised): 68 s to 2.1 min each on 16 vCPUs (AMD EPYC).", "PBEsol+U single point, 2 runs (28 atoms, 8 k-points, spin-polarised): 8 to 9 s each on 4 vCPUs (AMD EPYC).", "r²SCANh single point, 2 runs (28 atoms, 16 k-points, spin-polarised): 2.4 to 3.0 min each on 16 vCPUs (AMD EPYC).", "r²SCANh relaxation, 2 runs (28 atoms, 16 k-points, spin-polarised, 5 steps): 2.1 to 3.1 min each on 16 vCPUs.", "r²SCAN single point with band energies, 3 runs (28 atoms, 120 k-points, spin-polarised): from 22 s (bands at 74 k-points) to 35 s (bands at 46 k-points) on 16 vCPUs, summing to 80 s.", "r²SCANh single point with band energies (28 atoms, 24 k-points, bands at 2 k-points, spin-polarised): 68 s on 16 vCPUs (AMD EPYC).", "Together these used 5.7 vCPU-hours."]}}